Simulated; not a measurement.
{"formula": "IO2", "space_group": "P2_1/c", "property": "refractive index and optical absorption", "method": {"name": "r²SCAN+rVV10 by independent particles, moved to HSE06's gap, without excitons, local fields, phonons or spin–orbit coupling", "program": "dft", "known_error": "In our tests on 54 crystals with direct gaps over 1.2 eV, it missed the refractive index measured below the gap by 3% on average, while Abbe numbers were about a quarter too high, and absorption near the edge was often only half the measured."}, "notes": ["Local fields would lower the index and the absorption most for light polarised perpendicular to its layers. In our tests on four layered semiconductors, that index less the one within the layers was 0.2 to 0.6 too high, so a large birefringence may be half the real one, and a small one many times too small or of the wrong sign. If p, d or f levels of I form a band edge, spin–orbit coupling mixes them, which can brighten a weak or forbidden transition, though not one that parity forbids, and can shrink the spread between polarisations.", "The onsets share the error of HSE06's gap. In our tests on 150 semiconductors to which it gave 1 to 4 eV, HSE06 missed the measured gap by 0.3 eV on average, and was up to about 1 eV too narrow in ionic ones.", "Coordinates of k are in the reciprocal axes of the conventional cell.", "The remaining notes are on the crystal's structure and ground state.", "The gap in r²SCAN+rVV10 is typically 20 to 30% too narrow, by our tests."], "caution": "Some of these results are doubtful; see the notes after them.", "values": {"refractive_index_at_long_wavelengths": 2.3, "electronic_permittivity": 5.27, "refractive_index_at_589_nm": 2.42, "refractive_index_at_589_nm_by_polarisation": {"at 14° from a": 2.25, "along b": 2.37, "at 12° from c": 2.62}, "birefringence_at_long_wavelengths": 0.314, "birefringence_at_589_nm": 0.373, "abbe_number": null, "onset_of_direct_absorption_at_1_per_μm_eV": 3.0, "onset_above_band_gap_eV": 0.46, "onset_of_direct_absorption_at_10_per_μm_eV": 3.59, "direct_absorption_at_589_nm_per_μm": 0, "efficiency_of_an_ideal_solar_cell_0.5_μm_thick_by_direct_absorption_percent": 3.9}, "structure": {"cell": {"a": 7.663, "b": 6.682, "c": 8.267, "beta": 116.2}, "sites": [["I", "4e", 0.1381, 0.1305, 0.3106], ["I", "4e", 0.3234, 0.7433, 0.1398], ["O", "4e", 0.0588, 0.7428, 0.5067], ["O", "4e", 0.3098, 0.0516, 0.2097], ["O", "4e", 0.3148, 0.0482, 0.5528], ["O", "4e", 0.3199, 0.6492, 0.3415]], "relaxed_in": "r²SCAN+rVV10", "starting_structure": "a measured one from the Crystallography Open Database"}, "ground_state": {"method": "r²SCAN+rVV10", "program": "dft", "energy_above_hull_meV_per_atom": 13, "magnetic_order": "none"}, "notes_on_the_results": {"notes": ["Every transition is moved up by 0.80 eV, which makes the least direct gap 2.95 eV, as in HSE06. The band gap in HSE06 is 2.53 eV, and without phonons nothing is absorbed between the two.", "The transition across r²SCAN+rVV10's least direct gap, at a point near k = (0, 0.33, 0), is weak: its Kane energy 2|p|²/m is 0.15 eV, as a mean over polarisations. The first transition at that point whose mean Kane energy is 1 eV or more lies 1.52 eV higher.", "Some polarisation reaches 1 per μm at 2.95 eV, and at 3.21 eV all of them do, a spread of 0.25 eV. The first polarisation lies nearly perpendicular to the ab plane and the last at 14° from a, 71° apart.", "Up to 10 eV, the mean ε₂, smoothed by 0.1 eV, has a peak of 7.4 at 6.4 eV.", "The mean index rises by 0.1102 from 656 to 486 nm, for an Abbe number of 12.9, which doesn't count, since with phonons the crystal would absorb some of that light across its indirect gap.", "Sunlight (AM1.5G) offers 5.8 mA/cm² above the band gap of 2.53 eV, of which a film 500 nm thick on a mirror, with no reflection at its front, absorbs 1.9 by direct transitions. With only the radiative loss of a perfect absorber with that gap, a film's efficiency would be 3.9%. With so indirect a gap a real film also absorbs with a phonon's help, as silicon does, and could be far more efficient."]}, "run_times": {"this_property": ["HSE06 single point with band energies (24 atoms, 30 k-points, bands at 4 k-points): 53 s on 16 vCPUs (AMD EPYC).", "r²SCAN+rVV10 single point with independent-particle optics, 2 runs (24 atoms, 48 k-points): 21 s (1 k-point for the optics, 36 empty bands) and 5.7 min (79 empty bands, k·p interpolation between the k-points) on 16 vCPUs (AMD EPYC).", "Together these used 1.9 vCPU-hours."]}}